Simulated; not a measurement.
{"formula": "Ca3MnO4", "space_group": "C2/m", "property": "band gap and magnetic moments under pressure", "method": {"name": "r²SCAN+U (U = 1.7 eV on Mn), from cells of slightly less and more volume with the shape and atoms relaxed, at 0 K", "program": "dft", "known_error": "In our tests of r²SCAN on nine mostly stiff crystals without moments, the gap's dE/d ln V was on average 1.0 eV from the measured one and its dE/dP 7 meV per GPa, though a soft crystal's error per GPa can be many times that, and those tests say nothing of a magnet's slopes."}, "notes": ["The remaining notes are on the crystal's structure and ground state.", "In our tests on oxides of divalent Mn or Ni, the gap in r²SCAN with a U was mostly too narrow, by up to 1.8 eV.", "r²SCAN+U can choose the wrong magnetic order, or give one to a crystal that really has none."], "structure": {"cell": {"a": 11.007, "b": 3.331, "c": 5.77, "beta": 99.89}, "sites": [["Ca", "2a", 0, 0, 0], ["Ca", "4i", 0.2489, 0, 0.7458], ["Mn", "2d", 0, 0.5, 0.5], ["O", "4i", 0.1198, 0, 0.3805], ["O", "4i", 0.3754, 0, 0.131]], "relaxed_in": "r²SCAN+U (U = 1.7 eV on Mn)", "starting_structure": "a calculated one from the Materials Project"}, "values": {"gap_slope_with_pressure_meV_per_GPa": -29.9, "gap_slope_with_log_volume_eV": 3.74, "least_direct_gap_slope_with_log_volume_eV": 3.77, "log_moment_slope_with_log_volume": 0.07, "hydrostatic_bulk_modulus_GPa": 125}, "ground_state": {"method": "r²SCAN+U", "program": "dft", "energy_above_hull_meV_per_atom": 20, "band_gap_eV": 3.48, "magnetic_order": "antiferromagnetic"}, "notes_on_the_results": {"notes": ["With 2% less and more volume (steps of 0.02 in ln V), and the shape and atoms relaxed, in the same magnetic order, the pressure changes by +2.61 and −2.39 GPa, which is a bulk modulus of 125 GPa. Each 1% of volume changes a by 0.33%, b by 0.33% and c by 0.34%, and the angles too.", "The r²SCAN+U gap changes by −77 meV when squeezed and by +73 meV when stretched, so dE/d ln V is 3.74 eV and dE/dP is −29.9 meV per GPa.", "The least direct gap changes by −78 meV when squeezed and by +73 meV when stretched, so its dE/d ln V is 3.77 eV and its dE/dP is −30.2 meV per GPa.", "The integral of the spin density's size, which is 0.61 μB per atom, changes by −0.13% when squeezed and by +0.13% when stretched, so d ln m/d ln V is 0.07."]}, "run_times": {"this_property": ["r²SCAN+U relaxation in a fixed cell, 9 runs (16 atoms, 200 k-points, spin-polarised): from 34 s (2 steps) to 72 s (4 steps) on 16 vCPUs (AMD EPYC), summing to 7.0 min.", "r²SCAN+U single point with band energies, 3 runs (16 atoms, 200 k-points, bands at 98 k-points, spin-polarised): 28 to 40 s each on 16 vCPUs (AMD EPYC), summing to 97 s.", "Together these used 2.3 vCPU-hours."]}}